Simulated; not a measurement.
{"material": "amorphous SiO₂/largely crystalline HfO₂ with an oxide layer of 75% Ga and 25% Nd", "family": "dipole layers between amorphous silica and largely crystalline hafnia", "design": {"dopant": "Ga", "codopant": "Nd", "share": 25}, "added_cations_1e14_per_cm2": {"Ga": 5.44, "Nd": 1.81}, "method": "Learned potentials made this structure. NEP89 quenched the two films, and PET-MAD relaxed them, and then, with every mass set to 25 u, melted the middle of the stack at 5000 K, held it at 3200 K for 4.5 ps, cooled it to 1400 K in 9 ps and then to 100 K, and relaxed it. r²SCAN in our DFT code at 500 eV (PAW, Γ point, dipole correction) then relaxed it for up to 12 steps, towards 0.12 eV/Å. Atoms tagged 0 stayed where the potentials put them, and those tagged 2 moved as one body. The undoped stacks' and crystalline oxides' values were calculated beforehand in our DFT code, with the same PAW files. A threshold shift is the vacuum step of a blank, which is the same stack with a layer of HfO₂, less this stack's. The learned potential is poor for open 4f shells, so it melted La in place of Nd, and only the DFT relaxation tells the two apart. There Nd is trivalent, with its 4f electrons held in the core, so their levels are left out of the gap.", "check_against_measurements": "This method missed its check: for six elements, differences between mean shifts were 0.32 V off, where 0.25 was allowed and predicting no change gives 0.44. That supports a large change's direction, and not its size. The other quantities are unchecked. No measured shift was compared for Ga. No measured shift was compared for Nd.", "limits": "There is no silicon channel, gate metal or fixed charge, and the layer was put at the interface by hand. The potentials have no explicit long-range electrostatics. PET-MAD's energies favour large dipoles more than r²SCAN's do, so it probably exaggerates differences between layers. The slab's free faces can set its gap. The melt's height is fixed by an assumed volume for each oxide, which the added thickness mostly repeats.", "note": "This is one small glass. Its step scatters from glass to glass by 0.6 to 1.2 V, depending on the layer, so only the mean of many is a prediction. A state's shares are as our DFT code divides it among the atoms, and another division would give other shares.", "caution": "Some of these results are doubtful; see the notes after them.", "zero_of_the_shifts": "The blank only adds HfO₂ to HfO₂, which should shift nothing, yet its vacuum step lies 0.26 ± 0.05 V from that of the stack with no layer, for an unknown cause. So the zero of these shifts is unsure by about that much, and those from the blank were mostly more negative than the measured ones. This layer's mean shift is negative from the blank and positive from the stack with no layer, so the calculation doesn't show which way it moves a threshold.", "threshold_shift_of_all_cells_V": {"mean": -0.177, "standard_error": 0.075, "cells": 128, "mean_from_the_stack_with_no_layer": 0.088}, "r2SCAN": {"vacuum_step_hafnia_less_silica_eV": -3.409, "slab_gap_eV": 2.352, "highest_filled_state_shares": {"O": 0.94, "Si": 0.04, "Hf": 0.0, "Nd": 0.0, "Ga": 0.02}, "lowest_empty_state_shares": {"O": 0.39, "Si": 0.0, "Hf": 0.61, "Nd": 0.0, "Ga": 0.0}, "threshold_shift_V": 2.07, "largest_force_left_eV_per_angstrom": 0.117, "dopants": {"Ga": {"effective_coordination_number": 3.76, "oxygen_bond_angstrom": 1.831, "share_of_its_oxygens_on_Si": 0.8, "share_of_its_oxygens_on_Hf": 0.2}, "Nd": {"effective_coordination_number": 6.47, "oxygen_bond_angstrom": 2.466, "share_of_its_oxygens_on_Si": 0.77, "share_of_its_oxygens_on_Hf": 0.62}}, "Si_O_Si_bridges": 37, "oxygens_on_one_Si": 22, "O_O_bonds": 0}, "structure_from_the_learned_potentials": {"cell_angstrom": [10.5, 10.5, 29.0], "elements": "O Si O O O O Si O O O Si O O O Si O O Si O Si O Si O O O Si O Si Si O Si Si O O O O Si O O O O O Si O O O O O Si Si Si Si O O O O O O O O Si O O Si Si Si O O Si O Si O Hf O O O Hf Hf Hf O O O Hf Hf O O O Hf Hf O O Hf O O O O Hf O O Hf Hf Hf O O O O O O Hf O Hf O O O O O Hf O Hf Hf O Hf O Hf O O O O O O Hf O Hf O O O O O Hf Hf O O O O O Nd O O O Ga Ga O Ga Ga O Ga O O O Ga O O O Nd", "tags": "10101111011001011011101010001011110111000010000100101010010000010110110022222221112212211212111112211222112221112121212121212121221122121211121111111111111111111111", "positions_angstrom": [[3.841, 3.175, 10.51], [9.276, 6.598, 8.851], [9.493, 1.055, 13.637], [2.996, 5.014, 5.134], [6.512, 2.714, 10.666], [7.173, 6.007, 16.842], [1.397, 6.114, 14.928], [1.535, 1.02, 17.475], [1.563, 6.036, 6.865], [8.678, 6.394, 10.318], [10.415, 2.227, 14.413], [9.256, 2.443, 7.419], [2.486, 1.594, 8.858], [6.103, 3.809, 15.193], [8.118, 1.306, 7.308], [7.93, 0.646, 11.483], [6.747, 7.416, 12.258], [5.619, 5.34, 8.405], [5.177, 9.245, 11.139], [2.743, 1.961, 10.421], [5.15, 9.134, 13.793], [3.418, 9.474, 7.388], [3.804, 2.599, 15.896], [8.483, 7.932, 8.333], [4.332, 7.076, 12.607], [4.455, 5.193, 5.837], [5.246, 6.572, 5.475], [1.819, 4.564, 6.202], [5.404, 2.406, 15.596], [4.248, 5.209, 7.495], [5.007, 10.129, 15.019], [0.12, 3.286, 10.26], [9.038, 6.089, 13.079], [9.17, 2.544, 10.218], [0.328, 7.123, 8.798], [9.353, 9.033, 12.134], [6.104, 5.325, 15.823], [1.285, 2.457, 10.975], [0.644, 3.569, 8.706], [4.739, 2.2, 7.551], [10.146, 8.079, 6.423], [4.772, 8.794, 6.812], [8.642, 10.366, 12.751], [6.522, 4.073, 7.886], [7.016, 1.912, 6.274], [3.622, 9.763, 8.991], [6.17, 6.789, 7.933], [3.2, 0.791, 11.377], [5.922, 2.996, 6.795], [5.887, 7.631, 6.56], [7.74, 1.749, 10.265], [8.675, 8.676, 6.907], [5.911, 9.583, 16.287], [8.685, 10.321, 6.956], [10.078, 3.649, 13.681], [0.257, 4.085, 6.098], [2.465, 3.141, 6.723], [1.445, 1.79, 14.483], [2.119, 8.528, 7.241], [7.323, 1.287, 8.722], [10.026, 3.853, 7.552], [3.101, 0.407, 6.655], [5.366, 3.873, 5.535], [5.293, 3.745, 10.871], [0.922, 7.451, 7.304], [10.232, 4.99, 12.772], [5.404, 4.226, 12.41], [9.201, 5.213, 7.952], [5.402, 8.376, 12.399], [5.461, 5.139, 9.992], [3.167, 1.871, 7.403], [7.318, 8.254, 6.069], [9.693, 2.395, 22.336], [8.338, 9.399, 23.797], [3.088, 5.895, 23.807], [8.338, 5.894, 23.798], [9.706, 5.894, 22.33], [7.037, 4.142, 23.436], [9.706, 9.396, 22.328], [1.634, 5.864, 19.76], [9.861, 2.285, 15.976], [9.214, 9.349, 20.03], [1.791, 7.644, 23.437], [7.043, 7.645, 23.428], [6.967, 5.888, 20.092], [8.28, 0.659, 21.846], [5.888, 2.397, 23.865], [0.138, 2.474, 18.105], [8.172, 7.475, 19.785], [3.03, 4.137, 21.855], [9.415, 4.185, 18.165], [1.784, 0.647, 23.444], [9.497, 2.452, 20.103], [4.062, 7.669, 18.184], [6.257, 1.941, 16.89], [9.508, 5.882, 20.127], [5.184, 9.422, 18.222], [0.636, 2.395, 23.866], [5.559, 4.142, 22.052], [5.507, 2.315, 18.758], [2.688, 4.102, 19.779], [4.454, 5.895, 22.334], [0.31, 4.142, 22.053], [5.898, 5.9, 23.856], [1.297, 7.666, 18.059], [6.997, 2.388, 20.109], [3.042, 7.647, 21.852], [5.558, 0.649, 22.052], [4.442, 2.396, 22.343], [1.532, 9.574, 19.606], [2.74, 0.69, 19.68], [1.559, 2.39, 19.71], [5.899, 9.394, 23.858], [4.13, 0.709, 18.244], [5.569, 7.647, 22.04], [1.488, 4.184, 17.788], [7.037, 0.648, 23.435], [9.459, 0.719, 18.175], [4.453, 9.397, 22.336], [0.218, 5.862, 18.223], [3.08, 2.398, 23.825], [2.698, 7.717, 19.638], [8.281, 4.136, 21.848], [8.056, 4.156, 19.719], [0.647, 5.898, 23.86], [4.101, 9.402, 20.152], [3.087, 9.398, 23.808], [4.115, 2.351, 20.299], [0.31, 0.649, 22.053], [3.029, 0.659, 21.857], [5.529, 6.061, 18.591], [3.956, 3.771, 18.301], [1.785, 4.142, 23.443], [8.33, 2.397, 23.816], [9.635, 9.305, 16.308], [0.32, 7.646, 22.043], [6.411, 4.145, 18.49], [8.293, 7.647, 21.843], [8.264, 0.78, 19.809], [10.464, 9.219, 18.131], [6.636, 0.2, 18.873], [0.646, 9.392, 23.859], [4.17, 5.878, 20.133], [2.11, 7.557, 14.706], [6.517, 7.95, 18.756], [8.571, 7.387, 15.407], [6.374, 6.256, 14.536], [9.284, 7.476, 18.094], [2.376, 4.907, 15.247], [3.412, 9.623, 10.726], [2.537, 7.641, 12.965], [3.494, 10.259, 15.519], [5.761, 5.865, 12.879], [2.437, 1.168, 15.857], [10.426, 4.599, 11.222], [3.197, 4.26, 16.666], [1.045, 5.826, 13.308], [5.617, 1.137, 14.597], [4.709, 5.505, 16.64], [8.591, 7.418, 11.774], [7.798, 9.76, 14.014], [2.176, 8.558, 11.552], [0.118, 6.168, 15.966], [8.144, 0.573, 15.91]]}, "structure_after_r2SCAN": {"cell_angstrom": [10.5, 10.5, 29.0], "elements": "O Si O O O O Si O O O Si O O O Si O O Si O Si O Si O O O Si O Si Si O Si Si O O O O Si O O O O O Si O O O O O Si Si Si Si O O O O O O O O Si O O Si Si Si O O Si O Si O Hf O O O Hf Hf Hf O O O Hf Hf O O O Hf Hf O O Hf O O O O Hf O O Hf Hf Hf O O O O O O Hf O Hf O O O O O Hf O Hf Hf O Hf O Hf O O O O O O Hf O Hf O O O O O Hf Hf O O O O O Nd O O O Ga Ga O Ga Ga O Ga O O O Ga O O O Nd", "tags": "10101111011001011011101010001011110111000010000100101010010000010110110022222221112212211212111112211222112221112121212121212121221122121211121111111111111111111111", "positions_angstrom": [[3.819, 3.184, 10.499], [9.276, 6.598, 8.851], [9.612, 1.018, 13.548], [2.996, 5.014, 5.134], [6.5, 2.674, 10.678], [7.379, 5.904, 16.676], [1.579, 6.06, 14.822], [1.732, 0.93, 17.297], [1.563, 6.036, 6.865], [8.697, 6.337, 10.311], [10.575, 2.184, 14.284], [9.256, 2.443, 7.419], [2.486, 1.594, 8.858], [6.368, 3.702, 15.035], [8.118, 1.306, 7.308], [7.974, 0.622, 11.45], [6.855, 7.384, 12.1], [5.619, 5.34, 8.405], [5.239, 9.268, 11.052], [2.74, 1.954, 10.419], [5.345, 9.018, 13.684], [3.418, 9.474, 7.388], [4.04, 2.507, 15.689], [8.483, 7.932, 8.333], [4.444, 7.027, 12.469], [4.455, 5.193, 5.837], [5.246, 6.572, 5.475], [1.819, 4.564, 6.202], [5.645, 2.308, 15.41], [4.248, 5.209, 7.495], [5.244, 10.041, 14.874], [0.127, 3.271, 10.242], [9.228, 6.141, 13.071], [9.161, 2.566, 10.236], [0.328, 7.123, 8.798], [9.508, 9.038, 11.944], [6.331, 5.224, 15.638], [1.267, 2.419, 10.974], [0.644, 3.569, 8.706], [4.739, 2.2, 7.551], [10.146, 8.079, 6.423], [4.772, 8.794, 6.812], [8.78, 10.318, 12.629], [6.522, 4.073, 7.886], [7.016, 1.912, 6.274], [3.622, 9.763, 8.991], [6.17, 6.789, 7.933], [3.221, 0.799, 11.388], [5.922, 2.996, 6.795], [5.887, 7.631, 6.56], [7.745, 1.746, 10.252], [8.675, 8.676, 6.907], [6.163, 9.497, 16.135], [8.685, 10.321, 6.956], [10.234, 3.641, 13.624], [0.257, 4.085, 6.098], [2.465, 3.141, 6.723], [1.607, 1.737, 14.347], [2.119, 8.528, 7.241], [7.323, 1.287, 8.722], [10.026, 3.853, 7.552], [3.101, 0.407, 6.655], [5.366, 3.873, 5.535], [5.285, 3.714, 10.855], [0.922, 7.451, 7.304], [10.373, 4.993, 12.717], [5.399, 4.19, 12.402], [9.201, 5.213, 7.952], [5.504, 8.326, 12.246], [5.481, 5.123, 9.999], [3.167, 1.871, 7.403], [7.318, 8.254, 6.069], [9.831, 2.263, 22.135], [8.476, 9.266, 23.596], [3.225, 5.762, 23.605], [8.476, 5.762, 23.597], [9.844, 5.761, 22.128], [7.174, 4.01, 23.234], [9.844, 9.264, 22.127], [1.801, 5.746, 19.56], [10.024, 2.191, 15.848], [9.374, 9.219, 19.849], [1.929, 7.512, 23.235], [7.181, 7.513, 23.227], [7.136, 5.765, 19.884], [8.417, 0.526, 21.645], [6.026, 2.264, 23.663], [0.299, 2.349, 17.911], [8.334, 7.353, 19.578], [3.168, 4.005, 21.654], [9.578, 4.063, 17.983], [1.921, 0.514, 23.242], [9.654, 2.319, 19.914], [4.218, 7.544, 17.987], [6.478, 1.814, 16.715], [9.667, 5.764, 19.939], [5.346, 9.304, 18.021], [0.773, 2.263, 23.665], [5.696, 4.01, 21.85], [5.679, 2.183, 18.566], [2.846, 3.981, 19.57], [4.591, 5.763, 22.133], [0.448, 4.01, 21.852], [6.036, 5.768, 23.655], [1.456, 7.547, 17.868], [7.17, 2.262, 19.906], [3.18, 7.515, 21.651], [5.695, 0.517, 21.851], [4.579, 2.264, 22.142], [1.693, 9.46, 19.402], [2.893, 0.579, 19.463], [1.717, 2.27, 19.537], [6.037, 9.261, 23.657], [4.296, 0.589, 18.047], [5.706, 7.514, 21.839], [1.65, 4.056, 17.616], [7.174, 0.515, 23.234], [9.61, 0.588, 17.974], [4.591, 9.264, 22.135], [0.38, 5.735, 18.025], [3.217, 2.266, 23.623], [2.849, 7.606, 19.431], [8.418, 4.004, 21.646], [8.215, 4.031, 19.515], [0.784, 5.766, 23.659], [4.249, 9.278, 19.955], [3.225, 9.266, 23.607], [4.276, 2.223, 20.102], [0.447, 0.517, 21.852], [3.166, 0.526, 21.656], [5.696, 5.948, 18.4], [4.121, 3.638, 18.104], [1.923, 4.01, 23.241], [8.468, 2.264, 23.614], [9.8, 9.196, 16.128], [0.458, 7.513, 21.842], [6.572, 4.02, 18.303], [8.431, 7.515, 21.641], [8.422, 0.648, 19.608], [10.612, 9.089, 17.932], [6.766, 0.07, 18.735], [0.783, 9.26, 23.658], [4.337, 5.736, 19.941], [2.302, 7.494, 14.643], [6.673, 7.838, 18.578], [8.728, 7.286, 15.254], [6.581, 6.174, 14.367], [9.438, 7.354, 17.892], [2.534, 4.832, 15.118], [3.447, 9.639, 10.718], [2.652, 7.564, 12.871], [3.739, 10.188, 15.396], [5.881, 5.835, 12.719], [2.642, 1.082, 15.671], [10.49, 4.615, 11.171], [3.419, 4.149, 16.465], [1.228, 5.8, 13.199], [5.869, 1.032, 14.424], [4.925, 5.387, 16.445], [8.711, 7.429, 11.702], [8.015, 9.622, 13.902], [2.232, 8.532, 11.517], [0.268, 6.08, 15.82], [8.359, 0.468, 15.726]]}, "notes_on_the_results": {"known_limit": "Where our DFT code holds a lanthanide's 4f shell in the core, it uses pslibrary's PAW files with an added f projector. That projector was set by agreement with VASP, so a repeat in VASP isn't wholly independent. "}, "run_times": ["melt and quench of 2 cells with the learned potential PET-MAD, 64 runs (164 atoms): 2,640 to 5,559 s each on 4 vCPUs (AMD EPYC, Intel Xeon).", "r²SCAN relaxation in our DFT code, 128 runs (164 atoms): 117 to 1,167 s each on 16 vCPUs (AMD EPYC, Intel Xeon).", "HSE06 single point in our DFT code, 4 runs (164 atoms): 481 to 775 s each on 16 vCPUs (AMD EPYC, Intel Xeon)."]}